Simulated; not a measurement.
{"formula": "Fe5Al6", "space_group": "Immm", "property": "magnetic moments under pressure", "method": {"name": "r²SCAN, from cells of slightly less and more volume with the shape and atoms relaxed, at 0 K", "program": "dft", "known_error": "In our tests of r²SCAN on three strongly magnetic metals, the net moment's fall with pressure was within 12% of the measured one in two of them, but three times too small in YFe₂, and in 29 crystals whose d ln m/d ln V was 1 or more, another meta-GGA found no magnetic order in half, and typically differed by a factor of two in the rest."}, "notes": ["The remaining notes are on the crystal's structure and ground state.", "r²SCAN puts the magnetic metals Cr, Fe and Co too low in energy beside many of their compounds, so one that has been made can seem unstable, most of all where that element is among its competing phases.", "r²SCAN can give a metal moments that are too large, or that the real one lacks, and can choose the wrong order."], "caution": "The crystal's structure or ground state is in some doubt; see the notes after the results.", "values": {"log_moment_slope_with_log_volume": 1.14, "hydrostatic_bulk_modulus_GPa": 127}, "structure": {"cell": {"a": 3.947, "b": 6.46, "c": 11.449}, "sites": [["Fe", "2a", 0, 0, 0], ["Fe", "4i", 0, 0, 0.3117], ["Fe", "4j", 0.5, 0, 0.1483], ["Al", "4h", 0, 0.2058, 0.5], ["Al", "8l", 0, 0.2752, 0.1626]], "relaxed_in": "r²SCAN", "starting_structure": "a calculated one from the Alexandria database"}, "ground_state": {"method": "r²SCAN", "program": "dft", "energy_above_hull_meV_per_atom": 48, "magnetic_order": "antiferromagnetic"}, "notes_on_the_results": {"notes": ["With 2% less and more volume (steps of 0.02 in ln V), and the shape and atoms relaxed, in the same magnetic order, the pressure changes by +2.66 and −2.43 GPa, which is a bulk modulus of 127 GPa. Each 1% of volume changes a by 0.24%, b by 0.40% and c by 0.36%.", "The integral of the spin density's size, which is 1.11 μB per atom, changes by −2.26% when squeezed and by +2.30% when stretched, so d ln m/d ln V is 1.14.", "The remaining notes are on the crystal's structure and ground state.", "In its magnetic order, a distortion shifts atoms by up to 0.03 Å, which is averaged out in the structure that is given."]}, "run_times": {"this_property": ["r²SCAN relaxation in a fixed cell, 7 runs (22 atoms, 432 k-points, spin-polarised): from 47 s (2 steps) to 94 s (4 steps) on 16 vCPUs (AMD EPYC), summing to 8.3 min."]}}